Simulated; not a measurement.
{"formula": "Zn8O2(BO3)3(OH)3", "space_group": "R32", "property": "band gap", "method": {"name": "HSE06, without phonons or spin–orbit coupling, but for the values that name the coupling", "program": "dft", "known_error": "In our tests on crystals other than halides to which it gave 4 to 6 eV, HSE06 missed 14 measured band gaps by 0.4 eV on average, nearly always too narrow, and 28 edges of absorption by as much, either way."}, "notes": ["Coordinates of k are in the reciprocal axes of the conventional cell."], "values": {"band_gap_eV": 4.42, "gap_type": "indirect", "valence_top_at": "zone-boundary point k = (0, 0.5, 1)", "conduction_bottom_at": "Γ", "least_direct_gap_eV": 4.56, "least_direct_gap_at": "Γ", "band_gap_with_spin_orbit_eV": 4.42}, "structure": {"cell": {"a": 8.134, "c": 17.562}, "sites": [["Zn", "6c", 0, 0, 0.4075], ["Zn", "18f", 0.0219, 0.7921, 0.7481], ["H", "9d", 0.8596, 0, 0], ["B", "9e", 0.2977, 0, 0.5], ["O", "6c", 0, 0, 0.2958], ["O", "9d", 0.7424, 0, 0], ["O", "9e", 0.4681, 0, 0.5], ["O", "18f", 0.0707, 0.501, 0.111]], "relaxed_in": "r²SCAN", "starting_structure": "a calculated one from the Materials Project"}, "ground_state": {"method": "r²SCAN", "program": "dft", "energy_above_hull_meV_per_atom": 30, "band_gap_eV": 3.03, "magnetic_order": "none"}, "notes_on_the_results": {"notes": ["Spin–orbit coupling doesn't change the gap in r²SCAN on this structure, and so is taken not to change HSE06's."]}, "run_times": {"this_property": ["HSE06 single point with band energies (28 atoms, 3×3×3 k-mesh, bands at 3 k-points): 34 s on 16 vCPUs (AMD EPYC).", "r²SCAN+SOC single point with band energies (28 atoms, 3×3×3 k-mesh, with a search for the band edges over many further k-points): 81 s on 16 vCPUs (Intel Xeon).", "Together these used 31 vCPU-minutes.", "Of these, the runs added for a study of the band edges with spin–orbit coupling (methods run: r²SCAN+SOC) used 22 vCPU-minutes.", "A calculation may also rest on runs that weren't added for it."]}}